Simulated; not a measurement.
{"formula": "Mg2Au", "space_group": "Pnma", "property": "optical response and colour of a metal", "method": {"name": "r²SCAN", "program": "dft", "known_error": "In our tests on 21 metals, its reflectance near 633 nm missed the measured one by 4 percentage points in the median, but by 19 to 28 in copper, TiN and AuAl₂, and in an earlier test by 38 in VN."}, "notes": ["The spectrum is that of independent particles, without local fields or spin–orbit coupling. The free electrons' damping isn't calculated, but taken as 0.1 eV. The transitions between bands are smeared by 0.1 eV, and their lifetimes, which would smooth peaks and dips, are left out.", "A reflectance is a flat surface's at normal incidence, and the colour is that of its mirror reflection in daylight. They and ε are means over polarisations. The film is free-standing and has that mean ε, and the sunlight is AM1.5G. The sphere is far smaller than the wavelength, and a value for a range is a mean over photon energy.", "r²SCAN puts the filled d bands of Au too high, so any transitions from them begin too low, in a true metal by some tenths of an eV.", "The lowest plasmon is taken as the first energy at which ε₁ rises through zero with an ε₂ under 2, or under 5 if that zero is sharp. The strongest peak of energy loss can lie far higher. Over 8 eV ε₁ often grazes zero, so the plasmon can be many eV wide, and another zero could have counted. Its energy hasn't been tested against measurement."], "values": {"unscreened_plasma_energy_of_free_electrons_eV": 7.02, "least_unscreened_plasma_energy_over_polarisations_eV": 6.55, "polarisation_of_plasmon_and_onset": "along b", "lowest_plasmon_eV": 8.56, "interband_onset_eV": null, "reflectance_percent": {"450 nm": 74, "550 nm": 79, "633 nm": 80, "650 nm": 81}, "permittivity_at_633_nm": {"ε1": -21, "ε2": 13}, "interband_ε2": {"0.5 eV": 84, "0.75 eV": 52, "1 eV": 38, "1.25 eV": 30, "1.5 eV": 18, "2 eV": 12, "3 eV": 6.3, "5 eV": 2.7}, "plasmonic_quality_−ε1/ε2_at_633_nm": 1.6, "colour_CIELAB": {"L*": 91, "a*": -1, "b*": 4, "C*": 4}, "sunlight_absorbed_by_an_opaque_piece_percent": 18, "daylight_through_a_10_nm_film_percent": 28, "width_of_hyperbolic_range_eV": 0.0, "absorption_of_a_small_sphere_in_water_um2_per_um3": {"400 to 700 nm": 16, "700 to 1350 nm": 2.2}, "mean_interband_ε2_from_800_to_2500_nm": 41}, "structure": {"cell": {"a": 6.098, "b": 4.447, "c": 8.403}, "sites": [["Mg", "4c", 0.0389, 0.25, 0.1998], ["Mg", "4c", 0.1709, 0.25, 0.5619], ["Au", "4c", 0.2268, 0.25, 0.8839]], "relaxed_in": "r²SCAN", "starting_structure": "a measured one from the Crystallography Open Database"}, "ground_state": {"method": "r²SCAN", "program": "dft", "energy_above_hull_meV_per_atom": 0, "magnetic_order": "none"}, "notes_on_the_results": {"notes": ["The free electrons' plasma energy is 7.02 eV (6.6 along a, 7.3 along b and 7.2 along c). The plasmon is given for light polarised along b, where the crystal conducts best. With the transitions between bands, the lowest plasmon lies at 8.56 eV, where that polarisation's ε₁ rises through zero and ε₂, with the free electrons' part, is 1.5.", "For light polarised along b, the ε₂ of the transitions between bands is already over 1 at 0.3 eV, the lowest energy that is looked at, so no onset is given. A clear window, in which it stays under 1 just above the plasmon, is looked for only where the plasmon lies under 5 eV.", "The absorption of a small sphere of it in water has no strong, clear peak between 0.5 and 5 eV, but rises to 171 μm² per μm³ by 5 eV. The sphere's plasmon needs ε₁ near −3.5 and a small ε₂."]}, "run_times": {"this_property": ["r²SCAN single point with independent-particle optics (12 atoms, 280 k-points, 67 empty bands): 48 min on 4 vCPUs (Intel Xeon)."]}}